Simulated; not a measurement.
{"formula": "Ti5Sb3", "space_group": "Pnma", "property": "magnetic moments under pressure", "method": {"name": "r²SCAN, from cells of slightly less and more volume with the shape and atoms relaxed, at 0 K", "program": "dft", "known_error": "In our tests of r²SCAN on three strongly magnetic metals, the net moment's fall with pressure was within 12% of the measured one in two of them, but three times too small in YFe₂, and in 29 crystals whose d ln m/d ln V was 1 or more, another meta-GGA found no magnetic order in half, and typically differed by a factor of two in the rest."}, "notes": ["The values leave out spin–orbit coupling."], "caution": "The crystal's structure or ground state is in some doubt; see the notes after the results.", "structure": {"cell": {"a": 10.233, "b": 8.322, "c": 7.193}, "sites": [["Ti", "4c", 0.0046, 0.25, 0.0224], ["Ti", "4c", 0.2368, 0.25, 0.32], ["Ti", "4c", 0.2801, 0.25, 0.8291], ["Ti", "8d", 0.0589, 0.0632, 0.7059], ["Sb", "4c", 0.4748, 0.25, 0.0893], ["Sb", "8d", 0.177, 0.5089, 0.0671]], "relaxed_in": "r²SCAN", "starting_structure": "a measured one from the Crystallography Open Database"}, "values": {"log_moment_slope_with_log_volume": 13.3, "hydrostatic_bulk_modulus_GPa": 92.6}, "ground_state": {"method": "r²SCAN", "program": "dft", "energy_above_hull_meV_per_atom": 0, "magnetic_order": "antiferromagnetic", "kind_of_order_is_decided_in_this_method": false}, "notes_on_the_results": {"notes": ["With 2% less and more volume (steps of 0.02 in ln V), and the shape and atoms relaxed, in the same magnetic order, the pressure changes by +1.95 and −1.76 GPa, which is a bulk modulus of 92.6 GPa. Each 1% of volume changes a by 0.46%, b by 0.24% and c by 0.31%.", "The integral of the spin density's size, which is 0.30 μB per atom, changes by −30.15% when squeezed and by +22.85% when stretched, so d ln m/d ln V is 13.25.", "The remaining notes are on the crystal's structure and ground state.", "Learned potentials relaxed some other structures of this formula and put them higher, and DFT didn't calculate them, so one may still be lower.", "The magnetic order is undecided, since the lowest states are too close to rank with confidence. DFT often gives a metal weak moments that the real one lacks, so this one's may not be real.", "In its magnetic order, a distortion strains the crystal by up to 0.3% and shifts atoms by up to 0.04 Å, which is averaged out in the structure that is given."]}, "run_times": {"this_property": ["r²SCAN relaxation in a fixed cell, 11 runs (64 atoms, 90 k-points, spin-polarised): from 10 min (3 steps) to 23 min (6 steps) on 16 vCPUs (AMD EPYC), summing to 2.8 h."]}}